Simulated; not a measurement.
{"formula": "Zr9W4B", "space_group": "P6_3/mmc", "property": "orbital make-up of the electronic states", "method": {"name": "r²SCAN, with Löwdin's projections of the states", "program": "our DFT code", "known_error": "In our tests on 61 crystals, our DFT code and VASP agreed within 0.05 eV on a centre and 1 point on a share nine times in ten, but another choice of orbitals often changes a share by 10 to 60% of itself, and typically moves a centre by 0.1 eV, or by 0.3 for an early metal's d and 0.7 for a metal's p."}, "notes": ["Our DFT code projects the states on free atoms' orbitals, made orthogonal by Löwdin's method, and our own script averages over energy, so counts and shares are approximate.", "A shell's centre is the mean energy of the middle 80% of its filled states, over all its element's atoms, and its marks are the means around their 10% and 90% points. Its count includes its share of the bonds, so a formally empty shell has one too.", "Energies are from the Fermi level, and states are counted down to −17 eV. A shell may have gaps between its marks, so its centre is a mean and needn't be a level. Weight in a distant band can pull a mark far out, and the centre too.", "Densities of states are of both spins, and are converged to about 5%, except beside narrow peaks and in dips. Those at the Fermi level are averaged over about 0.1 eV, so beside a steep edge they take in its tail.", "The rest of the states lies in shells that aren't named, such as most elements' outer s, or in no orbital, as between the atoms. Most metals' empty p shells aren't projected on, so their neighbours' counts and shares take in part of that weight.", "These states are calculated without spin–orbit coupling, which would split W 5d."], "structure": {"cell": {"a": 8.649, "c": 8.613}, "sites": [["Zr", "6h", 0.5397, 0.0794, 0.25], ["Zr", "12k", 0.2024, 0.4048, 0.0565], ["W", "2a", 0, 0, 0], ["W", "6h", 0.8908, 0.7816, 0.25], ["B", "2c", "1/3", "2/3", 0.25]], "relaxed_in": "r²SCAN", "starting_structure": "a calculated one from the Materials Project"}, "values": {"filled_shells": {"Zr 4d": {"electrons_per_atom": 3.0, "centre_eV": -1.58, "lower_mark_eV": -3.5, "upper_mark_eV": -0.4}, "W 5d": {"electrons_per_atom": 5.0, "centre_eV": -2.12, "lower_mark_eV": -4.0, "upper_mark_eV": -0.6}, "B 2p": {"electrons_per_atom": 2.7, "centre_eV": -2.03, "lower_mark_eV": -3.7, "upper_mark_eV": -0.6}}, "states_at_the_fermi_level_per_eV_per_atom": 0.71, "mean_states_per_eV_per_atom_in_ranges_from_the_fermi_level": {"−1.5 to 0 eV": 1.17, "−0.3 to 0 eV": 0.79, "0 to 0.3 eV": 0.67, "0 to 1.5 eV": 0.93}, "shares_at_the_fermi_level_percent": {"Zr 4d": 58, "W 5d": 21, "B 2p": 4, "the rest": 16}, "states_at_the_fermi_level_per_eV_per_atom_of_its_element": {"Zr 4d": 0.65, "W 5d": 0.53, "B 2p": 0.43}}, "ground_state": {"method": "r²SCAN", "program": "our DFT code", "energy_above_hull_meV_per_atom": 58, "magnetic_order": "none"}, "notes_on_the_results": {"notes": ["Within 1.5 eV of the Fermi level the density of states, per eV and atom and averaged over about 0.1 eV, is highest (1.65) at −1.15 eV. It stays above half of that from −2.12 to −0.28 eV, which reaches beyond those 1.5 eV. Within 1.5 eV of the Fermi level it is lowest (0.62) at +0.10 eV."]}, "run_times": {"this_property": ["Our DFT code, r²SCAN single point with density of states (28 atoms, 100 k-points, 648-point k-mesh for the density of states): 80 s on 16 vCPUs (AMD EPYC)."]}}